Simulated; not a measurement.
{"formula": "Na2ScCrS4", "space_group": "P2/m", "property": "electric field gradients and quadrupole couplings", "method": {"name": "r²SCAN", "program": "dft", "known_error": "In our tests on 74 crystals, none a known magnet or with a U, 83 quadrupole couplings lay typically 10% from the measured ones, but small ones can be far off, and in four salts with nearly degenerate d orbitals Fe's Mössbauer splittings were mostly 1.6 to 3 times too large."}, "notes": ["The gradients are for atoms at rest. Vzz is the tensor's principal value of largest size. A coupling is the size of eQVzz/h, for the isotope's tabulated quadrupole moment Q (Stone, IAEA, INDC(NDS)-0833, 2021). A site's number counts its element's sites in the structure's order.", "The gradients are those of the magnetic state, whose order, uneven filling of the orbitals or slight distortion can give a site a gradient or an asymmetry that the structure's symmetry forbids. Where it makes a site's atoms differ, the largest is given. An NQR line leaves out the hyperfine field of that order, which would split it.", "The remaining notes are on the crystal's structure and ground state.", "r²SCAN can choose the wrong magnetic order, or give one to a crystal that really has none."], "caution": "Some of these results are doubtful; see the notes after them.", "values": {"sites": {"Na1": {"Vzz_1e21_V_per_m2": -0.32, "asymmetry": 0.3, "Vzz_axis": "at 50° to its shortest bond (to S)", "isotope": "23Na", "quadrupole_coupling_size_MHz": 0.803, "highest_NQR_line_MHz": 0.407}, "Na2": {"Vzz_1e21_V_per_m2": -0.51, "asymmetry": 0.36, "Vzz_axis": "at 44° to its shortest bond (to S)", "isotope": "23Na", "quadrupole_coupling_size_MHz": 1.28, "highest_NQR_line_MHz": 0.654}, "Sc": {"Vzz_1e21_V_per_m2": 0.68, "asymmetry": 0.86, "isotope": "45Sc", "quadrupole_coupling_size_MHz": 3.63, "highest_NQR_line_MHz": 0.716}, "Cr": {"Vzz_1e21_V_per_m2": 0.75, "asymmetry": 0.41, "isotope": "53Cr", "quadrupole_coupling_size_MHz": 2.74, "highest_NQR_line_MHz": 1.41}, "S1": {"Vzz_1e21_V_per_m2": 5.14, "asymmetry": 0.07, "isotope": "33S", "quadrupole_coupling_size_MHz": 8.62, "highest_NQR_line_MHz": 4.31}, "S2": {"Vzz_1e21_V_per_m2": -5.44, "asymmetry": 0.36, "isotope": "33S", "quadrupole_coupling_size_MHz": 9.13, "highest_NQR_line_MHz": 4.66}}}, "structure": {"cell": {"a": 6.326, "b": 3.67, "c": 6.879, "beta": 108.04}, "sites": [["Na", "1a", 0, 0, 0], ["Na", "1e", 0.5, 0.5, 0], ["Sc", "1f", 0, 0.5, 0.5], ["Cr", "1g", 0.5, 0, 0.5], ["S", "2m", 0.2498, 0, 0.7141], ["S", "2n", 0.2775, 0.5, 0.2941]], "relaxed_in": "r²SCAN", "starting_structure": "a calculated one from the Alexandria database"}, "ground_state": {"method": "r²SCAN", "program": "dft", "energy_above_hull_meV_per_atom": 24, "magnetic_order": "antiferromagnetic"}, "notes_on_the_results": {"notes": ["Where the asymmetry is near 1, Vzz's sign and axis say little.", "The remaining notes are on the crystal's structure and ground state.", "Without a U, the gap in r²SCAN of a compound with moments on an open d shell can be several times too narrow."]}, "run_times": {"this_property": ["r²SCAN single point with electric field gradients (16 atoms, 120 k-points, spin-polarised): 17 s on 16 vCPUs (Intel Xeon)."]}}